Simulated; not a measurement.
{"formula": "CaCoGa6", "space_group": "P4/mmm", "property": "optical response and colour of a metal", "method": {"name": "r²SCAN", "program": "dft", "known_error": "In our tests on 21 metals, its reflectance near 633 nm missed the measured one by 4 percentage points in the median, but by 19 to 28 in copper, TiN and AuAl₂, and in an earlier test by 38 in VN."}, "notes": ["The spectrum is that of independent particles, without local fields or spin–orbit coupling. The free electrons' damping isn't calculated, but taken as 0.1 eV. The transitions between bands are smeared by 0.1 eV, and their lifetimes, which would smooth peaks and dips, are left out.", "A reflectance is a flat surface's at normal incidence, and the colour is that of its mirror reflection in daylight. They and ε are means over polarisations. The film is free-standing and has that mean ε, and the sunlight is AM1.5G. The sphere is far smaller than the wavelength, and a value for a range is a mean over photon energy. The dip is the lowest clear local minimum from 390 to 750 nm, and its place is only rough.", "The lowest plasmon is taken as the first energy at which ε₁ rises through zero with an ε₂ under 2, or under 5 if that zero is sharp. The strongest peak of energy loss can lie far higher. Over 8 eV ε₁ often grazes zero, so the plasmon can be many eV wide, and another zero could have counted. Its energy hasn't been tested against measurement.", "The remaining notes are on the crystal's structure and ground state.", "r²SCAN puts the magnetic metals Cr, Fe and Co too low in energy beside many of their compounds, so one that has been made can seem unstable, most of all where that element is among its competing phases."], "structure": {"cell": {"a": 4.118, "c": 8.288}, "sites": [["Ca", "1a", 0, 0, 0], ["Co", "1b", 0, 0, 0.5], ["Ga", "2h", 0.5, 0.5, 0.1464], ["Ga", "4i", 0, 0.5, 0.3406]], "relaxed_in": "r²SCAN", "starting_structure": "a calculated one from the Alexandria database"}, "values": {"unscreened_plasma_energy_of_free_electrons_eV": 5.21, "least_unscreened_plasma_energy_over_polarisations_eV": 4.61, "polarisation_of_plasmon_and_onset": "across c", "lowest_plasmon_eV": 14.29, "interband_onset_eV": null, "reflectance_percent": {"450 nm": 54, "550 nm": 57, "633 nm": 53, "650 nm": 51}, "permittivity_at_633_nm": {"ε1": 6.6, "ε2": 25}, "dip_in_reflectance": {"wavelength_nm": 710, "reflectance_percent": 45}, "interband_ε2": {"0.5 eV": 80, "0.75 eV": 49, "1 eV": 41, "1.25 eV": 19, "1.5 eV": 14, "2 eV": 26, "3 eV": 20, "5 eV": 7.3}, "colour_CIELAB": {"L*": 80, "a*": -2, "b*": 2, "C*": 3}, "sunlight_absorbed_by_an_opaque_piece_percent": 38, "daylight_through_a_10_nm_film_percent": 19, "width_of_hyperbolic_range_eV": 0.0, "absorption_of_a_small_sphere_in_water_um2_per_um3": {"400 to 700 nm": 12, "700 to 1350 nm": 6.6}, "mean_interband_ε2_from_800_to_2500_nm": 38}, "ground_state": {"method": "r²SCAN", "program": "dft", "energy_above_hull_meV_per_atom": 33, "magnetic_order": "none"}, "notes_on_the_results": {"notes": ["The free electrons' plasma energy is 5.21 eV (5.5 across c and 4.6 along c). The plasmon is given for light polarised across c, where the crystal conducts best. That polarisation's ε₁ first rises through zero at 1.60 eV, but with an ε₂ of 14 that is too damped to count as a plasmon. The lowest zero that is sharp, or has little loss, is the plasmon at 14.29 eV.", "Up to 8 eV, the mean ε₂ of the transitions between bands has a local peak of 25 at 2.1 eV. For light polarised across c, the ε₂ of the transitions between bands is already over 1 at 0.3 eV, the lowest energy that is looked at, so no onset is given. A clear window, in which it stays under 1 just above the plasmon, is looked for only where the plasmon lies under 5 eV.", "At 633 nm, depending on the polarisation, it reflects 56% across c and 49% along c, a contrast of 7 points.", "Between 0.5 and 5 eV, a small sphere of it in water absorbs with its most prominent peak at 1.62 eV, where its cross-section for each volume is 12 μm² per μm³ and ε is −5.0 + 13i for the polarisation that absorbs most. By 5 eV that cross-section has risen further, to 68. The sphere's plasmon needs ε₁ near −3.5 and a small ε₂.", "From 2.07 eV to 2.60 eV, ε₁ is negative for one polarisation and positive for another, and that is the widest of several such stretches. But to count as hyperbolic it has to be larger in size than ε₂ in both, and no such range is 0.05 eV wide. Within that stretch it comes nearest at 2.30 eV, where ε is −3.4 + 23i across c and 3.7 + 24i along c."]}, "run_times": {"this_property": ["r²SCAN single point with independent-particle optics (8 atoms, 432 k-points, 106 bands, k·p interpolation between the k-points): 87 s on 4 vCPUs (AMD EPYC)."]}}